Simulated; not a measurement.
{"formula": "Mn3C", "space_group": "Pnma", "property": "relaxed structure and formation energy", "method": {"name": "r²SCAN", "program": "dft", "known_error": "On magnetic metals in our tests, it missed measured formation enthalpies by 0.08 eV per atom and volumes by 2% on average. Its competing phases and elements may have used any of our builds. Put on one zero, their energies agreed within 0.13 meV per atom in nine of ten, but about one magnetic run in fifty ended in another state."}, "notes": ["A learned potential took the relaxation's first steps, and DFT finished it. No distortion of lower symmetry was looked for, except any that an order of spins or orbitals brings, so the crystal may be unstable against one.", "The hull is built from a list of measured and predicted phases of these elements, in the same method. Most of those were relaxed by a learned potential and then loosely by DFT, which in a few left the potential's cell as it was.", "In our tests the cohesive energies of 22 transition metals missed by 0.4 eV per atom on average, and a compound carries its elements' errors in proportion.", "The states at the Fermi level are averaged over about 0.1 eV.", "A label such as Mn1 counts that element's sites, in the structure's order.", "A real form can lie above another if it is made at high pressure or temperature. DFT can also misrank two forms, as r²SCAN puts rutile above anatase, and hcp Co above bcc.", "r²SCAN can give a metal moments that are too large, or that the real one lacks, and can choose the wrong order."], "caution": "Some of these results are doubtful; see the notes after them.", "values": {"formation_energy_eV_per_atom": 0.021, "energy_above_hull_meV_per_atom": 98, "cohesive_energy_eV_per_atom": 4.3, "band_gap_eV": 0.0, "states_at_fermi_level_per_eV_per_atom": 0.54, "unenhanced_sommerfeld_coefficient_mJ_per_K2_per_mol_of_atoms": 1.27, "density_g_per_cm3": 6.84, "volume_Å3_per_atom": 10.73, "magnetic_order": "ferrimagnetic", "kind_of_order_is_decided_in_this_method": false, "net_moment_μB_per_formula_unit": 2.68, "dimensions_of_bonding": 3, "is_polar": false, "nearest_neighbours_Å": {"Mn–C": 2.04}, "neighbours": {"Mn1": "2 C at 2.04 and 2.06 Å (148° apart) and 12 Mn at 2.64 to 2.79 Å", "Mn2": "3 C (2 at 2.06 and 1 at 2.52 Å, the nearest two 98° apart) and 11 Mn at 2.53 to 2.79 Å", "C": "8 Mn (1 at 2.04, 5 at 2.06 and 2 at 2.52 Å)"}, "lowest_mixture_of_other_formulas": [{"formula": "Mn4C", "space_group": "Pm-3m", "share_of_atoms": 0.625, "formation_energy_eV_per_atom": -0.076, "structure_is_from": "our own calculations"}, {"formula": "Mn2C", "space_group": "Pnnm", "share_of_atoms": 0.375, "formation_energy_eV_per_atom": -0.077, "structure_is_by_analogy": true}], "energy_above_that_mixture_meV_per_atom": 98}, "measured": ["Measured: density 7.53 g/cm³ (X-ray).", "Measured: formation enthalpy -3.6 kcal/mol, or -0.039 eV/atom (298 K).", "Measured: formation enthalpy -15.1 kJ/mol (298 K).", "Measured: formation enthalpy -0.0389 eV/atom (298 K)."], "structure": {"cell": {"a": 5.211, "b": 7.032, "c": 4.684}, "sites": [["Mn", "4c", 0.0439, 0.25, 0.1677], ["Mn", "8d", 0.1744, 0.0701, 0.6677], ["C", "4c", 0.3748, 0.25, 0.9337]], "relaxed_in": "r²SCAN", "before_relaxation": {"source": "a calculated one from the Materials Project", "space_group": "Pnma", "cell": {"a": 4.939, "b": 6.704, "c": 4.437}, "sites": [["Mn", "4c", 0.0314, 0.25, 0.1604], ["Mn", "8d", 0.1854, 0.0658, 0.6579], ["C", "4c", 0.3784, 0.25, 0.9344]]}}, "notes_on_the_results": {"notes": ["Through its 2 C, Mn1 shares corners with 14 Mn (Mn–C–Mn 69 to 140°). Through its 3 C, Mn2 shares edges with 2 Mn, and corners with 17 Mn (Mn–C–Mn 69 to 140°).", "The formation energy is relative to antiferromagnetic δ-Mn (lower in r²SCAN than its usual form) and graphite.", "Another structure of this formula, one built by analogy with a form of Fe₃C, in space group P6_322, lies 29 meV per atom below the crystal. That structure has a formation energy of −0.008 eV per atom and 11.6 Å³ per atom, and is listed with 8 atoms in its primitive cell. On its own mesh of k-points, that structure's gap is zero in r²SCAN.", "The relaxed crystal is itself among the listed phases, one from the Materials Project, and the Materials Project or the COD lists a sample in its space group.", "The magnetic order is undecided, since the lowest states are too close to rank with confidence."]}, "run_times": {"relaxation_and_ground_state": ["r²SCAN single point (16 atoms, 72 k-points, spin-polarised): 8.1 min on 4 vCPUs (Intel Xeon 6975P-C).", "r²SCAN relaxation (16 atoms, 240 k-points, spin-polarised, 8 steps): 4 s on one H100 GPU.", "r²SCAN relaxation, 4 runs (16 atoms, 240 k-points, spin-polarised): from 2.9 min (8 steps) to 6.8 min (9 steps) on 4 vCPUs, summing to 17 min.", "r²SCAN relaxation, 2 runs (16 atoms, 240 k-points, spin-polarised): 28 s (8 steps) and 46 s (9 steps) on 16 vCPUs (AMD EPYC).", "r²SCAN single point, 37 runs (16 atoms): from 14 s (240 k-points, light settings) to 4.1 min (240 k-points, spin-polarised, light settings) on 4 vCPUs, summing to 46 min.", "r²SCAN single point, 21 runs (16 atoms, 240 k-points, spin-polarised, light settings): 10 to 33 s each on 16 vCPUs, summing to 7.6 min.", "r²SCAN single point (16 atoms, 240 k-points, spin-polarised, light settings): 3 s on one H100 GPU.", "r²SCAN single point with band energies (16 atoms, 490 k-points, bands at 246 k-points, spin-polarised): 1.7 min on 4 vCPUs (Intel Xeon 6975P-C).", "Together these used 7.2 vCPU-hours and 8 s of an H100."]}}